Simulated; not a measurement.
{"step": "SiH3CH3* → SiH2CH3* + H*", "covered_by": "F*, 21 in the cell, or 15.4 a nm²", "face": "C54-TiSi₂(111)", "about": "Part of a network of reactions for the thermal atomic layer deposition of TiSi2 on itself. The slab was cut from the crystal at rev-vdW-DF2's lattice (a = 4.805, b = 8.267, c = 8.541 Å), and is 6.9 Å thick, with its lowest 42% of atoms held and Si outermost. In rev-vdW-DF2 it had the lowest surface energy of 26 endings of 9 low-index faces that aren't polar, each in its smallest cell, at chemical potentials midway between those of the film's equilibria with its two neighbouring solids. In rev-vdW-DF2's tests of this slab with Cl, CO and an adatom, a finer k-mesh than the energies' moved an energy of adsorption by up to 0.01 eV (1.1%), a wider cell (where the site was the same) by 0.006 eV (0.5%), and more held layers by 0.04 eV (3.5%), where the percentages are of those energies' mean size. The film is taken to be this form of the crystal, though it may grow in another, or be amorphous.", "method": "Plane-wave PAW DFT in our DFT code. rev-vdW-DF2 made the structures and vibrations, from starts that learned potentials proposed, and r²SCAN+rVV10, optB88-vdW and RPBE are single points on those structures. optB88-vdW is close kin to rev-vdW-DF2, so their agreement shows little. RPBE has no dispersion, so it binds large fragments too weakly, to the slab and to each other. A star marks what is adsorbed. Energies are electronic, with no zero-point energy unless they say so. PET-MAD ran with D3 dispersion. The slab is Ti24Si48, with its lowest 30 atoms held, in a cell of 1.36 nm² by 25 Å, with a dipole correction. Its k-mesh is 2×2 shifted for structures and 3×3 for energies, which are extrapolated from a Gaussian smearing of 0.2 eV. Each energy had a search for lower electronic states. rev-vdW-DF2's also tested for a magnet, and the other methods have spin only where it found one. In a bond or a structure the slab's atoms are marked (s) and the layer's (l), and z is from the slab's highest atom under the layer alone. Atoms count as bonded within 1.22 times the sum of their covalent radii plus 0.1 Å, and hollows of different stacking aren't told apart. Wavenumbers are with the slab held still, so by the reduced mass the stretch of a bond to one of its atoms is too low, by up to about half where that atom is much the lighter. The layer is held still too, so the stretch of a heavy atom's bond to one of its light atoms can be several times too low. The layer's copies are spectators, and whatever the equation names is added to them. Every structure has that same count, which stay whole on the slab but are arranged anew, and its energy is taken against the layer alone, as its own search arranged it, which needn't be the lowest way. What is added can squeeze the spectators into the rest of a small cell, which can cost more than on a wide face at this coverage. Only a metal atom that is added, bare or in a complex, may bond to spectators, and not if one of its ligands is their like. Any other bond to one counts as another species, and so as another step. Whether such a layer would form, or last at a process's temperature, isn't tested here. Each reactant and product is at its lowest found, in a cell of its own with the whole layer. But SiH3CH3* was sought by landing the free molecule, so a lower form may lie behind a barrier. A path may pass through such a form, and the values still count from the given one.", "the_layer_alone_in_rev-vdW-DF2": {"copies_by_their_bonds": {"F to 1 Si and 1 Ti": 11, "F to 1 Si": 9, "F to 2 Ti": 1}, "it_rebuilds_the_face": "It moves atoms of the slab by up to about 1.7 Å."}, "search": "The learned potential PET-MAD began 18 scans and 40 guesses with the bonds half made, tried tops in 112 further arrangements of the spectators, and refined the lowest. DFT tried 1 of its lowest paths, and a lower one may exist. Moves between sites, of the spectators too, are taken to be faster than the step.", "known_errors": ["Against 15 barriers of small molecules on Ru, Rh, Ir and NiAl, derived from measurements (three are those of functionals that match molecular beams, one of them RPBE), the mean absolute error was 0.41 eV (46% of the mean size) in rev-vdW-DF2, 0.50 (55%) in r²SCAN+rVV10, 0.35 (39%) in optB88-vdW and 0.16 (18%) in RPBE. On average rev-vdW-DF2 put the 7 from the gas 0.56 eV (77%) too low, the 5 splittings on the surface 0.29 eV (31%) too low and the 3 recombinations 0.28 eV (22%) too high. In rev-vdW-DF2, 29 differences between them of over 0.2 eV (0.87 on average) were 58% off, and 86% had the right sign. So rev-vdW-DF2 missed our pass mark (0.2 eV and 25%, with differences under 50% off and 85% right in sign). RPBE met it. Trends between faces are barely tested. No measured case had a halogen, a precursor or a large ligand, or was on Mo or a silicide.", "That check is of clean faces. Among spectators only two values were checked, water's binding among O on Ru and CO's barrier to burning among O on Rh (with 0.44 of a layer, against the measured 0.5), and the mean absolute error was 0.18 eV (20% of the mean size) in rev-vdW-DF2, 0.33 (37%) in r²SCAN+rVV10, 0.18 (21%) in optB88-vdW and 0.27 (30%) in RPBE. These are too few for a pass.", "A lower arrangement may exist. A fragment that is no step's reactant has seldom had such a start.", "Of 161 random states and tops on covered faces, a search twice as long from another seed found one lower by over 0.1 eV for 29 (18%), by 1.12 eV at most, and only a higher one for 25. It found one for 1 of the 2 that had none.", "In 14 random cases with no spin in the narrower cells, VASP's r²SCAN+rVV10 gave the saddles' heights over their two ends within 0.008 eV of this program's on average (1.0% of their mean size), and 0.04 eV at worst."], "outcome": "The top is a saddle that was converged on DFT's forces, with a negative curvature along its mode. DFT relaxations from its two sides gave the structures before and after it. Those could stop at 0.05 eV/Å, so either may be a shelf and no true minimum.", "top_above_the_free_molecule_eV": {"covered": {"r²SCAN+rVV10": 0.65, "optB88-vdW": 0.73, "RPBE": 2.09, "signs": "agree"}}, "top_above_the_products_eV": {"covered": {"r²SCAN+rVV10": 2.81, "optB88-vdW": 2.67, "RPBE": 3.8}}, "rates": {"about": "By transition-state theory, at kT/h over the highest in free energy of the top and the two sides, with no tunnelling, diffusion or count of equivalent paths. Where two fragments meet, a constant is per site, and is to be multiplied by both coverages. The adsorbate's atoms vibrate harmonically on a rigid slab, with imaginary modes and those under 50 cm⁻¹ raised to that, which understates the entropy of what is loosely bound. They leave out the layer's own vibrations and the entropy of its arrangements. The reactants apart have no energy here, so no rise to them is counted.", "°C": [200, 300, 400], "backward": {"rev-vdW-DF2_zero_point_change_to_the_top_eV": -0.06, "rev-vdW-DF2_prefactor_over_the_top_at_300_°C_per_s": "1.5e+12", "log10_rate_constant_per_s": {"rev-vdW-DF2": [-14.3, -9.7, -6.4], "r²SCAN+rVV10": [-17.1, -12.0, -8.4], "optB88-vdW": [-15.7, -10.8, -7.4], "RPBE": [-27.7, -20.7, -15.8], "range": [13.4, 11.0, 9.4], "range_without_RPBE": [2.8, 2.3, 2.0]}}}, "in_rev-vdW-DF2": {"apart": {"SiH2CH3*": "Si to 1 Si", "H*": "H to 1 Si"}, "along_the_path": {"before": {"eV_against_the_top_on_the_structures_mesh": -0.48, "parting_Si5–H7_Å": 1.59, "bonded": "no bond to the slab"}, "top": {"eV_against_the_top_on_the_structures_mesh": 0.0, "parting_Si5–H7_Å": 1.95, "bonded": "H to 1 Si and 1 Ti"}, "after": {"eV_against_the_top_on_the_structures_mesh": -0.28, "parting_Si5–H7_Å": 2.47, "bonded": "Si to 1 Si; H to 1 Si and 1 Ti"}}, "at_the_top": {"bonds_to_the_slab_Å": {"H7–Si(s)": [1.71], "H7–Ti(s)": [1.99]}, "own_bonds_Å": {"C1–H2": 1.1, "C1–H3": 1.09, "C1–H4": 1.1, "C1–Si5": 1.86, "Si5–H6": 1.47, "Si5–H8": 1.49}, "bader_charge_e": -0.07, "bader_charges_e": {"C1": -0.75, "H2": 0.04, "H3": 0.06, "H4": 0.06, "Si5": 2.36, "H6": -0.6, "H7": -0.64, "H8": -0.62}, "work_function_eV": {"the_layer_alone": 6.3, "with_it": 5.72}, "wavenumbers_cm-1": "203i 74 134 149 169 241 373 553 643 688 697 819 867 924 974 1242 1311 1390 1408 2195 2270 2929 3021 3078", "to_the_nearest_spectators_Å": ["H3–F(l) 2.48", "H7–F(l) 2.75", "H8–F(l) 2.84"]}}, "notes": ["In rev-vdW-DF2 the reactant's state has a rearranged layer and slab, which by themselves lie 1.07 eV below those against which the top is taken. The path wasn't joined to it, so no energy or rate is taken from that state.", "The clean face's top is no saddle.", "The two faces' tops are bound in unlike ways, so their difference includes a change of path."], "doubts": ["Some of these results are doubtful; see the notes after them."], "notes_on_the_results": {"doubts": ["SiH2CH3*, with the layer, moves an atom of the slab by about 2.1 Å, so it doesn't simply lie on the face as that was cut.", "H*, with the layer, moves an atom of the slab by about 2.27 Å, so it doesn't simply lie on the face as that was cut.", "In rev-vdW-DF2 1 of 5 starts of H* didn't stay as they were. The lowest of those moved an atom of the surface by 2.5 Å, 0.01 eV below the given state, which may be short-lived.", "The top, with the layer, moves an atom of the slab by about 1.69 Å, so it doesn't simply lie on the face as that was cut."]}, "run_times": ["a search for a fragment's layers with the learned potential PET-MAD (102 atoms): 4,499 s on 16 vCPUs (AMD EPYC).", "anneals by molecular dynamics, and relaxations with a learned potential, and not DFT (93 atoms): 82 s on one shared H100.", "relaxations with a learned potential, and not DFT (93 atoms): 4 s on one shared H100.", "rev-vdW-DF2 relaxation of a slab in our DFT code, 5 runs (93 atoms): 66 to 104 s each on 16 vCPUs (AMD EPYC, Intel Xeon).", "rev-vdW-DF2 single point on a slab in our DFT code, with a search for lower electronic states, 4 runs (93 to 101 atoms): 66 to 413 s each on 16 vCPUs (AMD EPYC, Intel Xeon).", "a search for a fragment's poses with the learned potential PET-MAD (80 atoms): 201 s on 16 vCPUs (AMD EPYC).", "a search for a step's saddles with the learned potential PET-MAD, 2 runs (80 to 101 atoms): 864 to 2,316 s each on 16 vCPUs (AMD EPYC).", "a search for a fragment's poses among spectators with the learned potential PET-MAD (101 atoms): 954 s on 16 vCPUs (Intel Xeon).", "rev-vdW-DF2 search for a saddle and its ends in our DFT code, with the learned potential PET-MAD choosing the steps (101 atoms): 362 s on 16 vCPUs (AMD EPYC).", "r²SCAN+rVV10 single point on a slab in our DFT code, with a search for lower electronic states, 2 runs (93 to 101 atoms): 261 to 376 s each on 16 vCPUs (Intel Xeon).", "optB88-vdW single point on a slab in our DFT code, with a search for lower electronic states, 2 runs (93 to 101 atoms): 48 to 173 s each on 16 vCPUs (AMD EPYC, Intel Xeon).", "RPBE single point on a slab in our DFT code, with a search for lower electronic states, 2 runs (93 to 101 atoms): 82 to 101 s each on 16 vCPUs (Intel Xeon).", "rev-vdW-DF2 force constants of an adsorbate by finite differences in our DFT code, 2 runs (101 atoms): 632 to 1,239 s each on 16 vCPUs (Intel Xeon)."]}